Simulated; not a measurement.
{"formula": "Ti2Ni2GaSb", "space_group": "I-42d", "property": "band gap", "method": {"name": "HSE06, without phonons or spin–orbit coupling, but for the values that name the coupling", "program": "dft", "known_error": "In our tests on eight compounds of Cr, Fe, Co or Ni without moments, HSE06's gap was always wider than the measured one, by 0.5 to 2.3 eV, about as much as it lay above plain r²SCAN's."}, "notes": ["The change that spin–orbit coupling makes to the gap is from HSE06 made self-consistent with it."], "values": {"band_gap_eV": 0.71, "gap_type": "direct", "valence_top_at": "Γ", "conduction_bottom_at": "Γ", "least_direct_gap_eV": 0.71, "band_gap_with_spin_orbit_eV": 0.71, "least_direct_gap_with_spin_orbit_eV": 0.71}, "structure": {"cell": {"a": 5.783, "c": 11.537}, "sites": [["Ti", "8c", 0, 0, 0.2422], ["Ni", "8d", 0.2453, 0.25, 0.125], ["Ga", "4a", 0, 0, 0], ["Sb", "4b", 0, 0, 0.5]], "relaxed_in": "r²SCAN", "starting_structure": "a calculated one from the Open Quantum Materials Database"}, "ground_state": {"method": "r²SCAN", "program": "dft", "energy_above_hull_meV_per_atom": 0, "band_gap_eV": 0.63, "band_gap_with_spin_orbit_eV": 0.62, "magnetic_order": "none"}, "run_times": {"this_property": ["HSE06 single point with band energies (12 atoms, 75 k-points, bands at 5 k-points): 51 s on 16 vCPUs (AMD EPYC).", "HSE06 single point (12 atoms, 16 k-points): 16 s on 16 vCPUs (AMD EPYC).", "HSE06+SOC single point (12 atoms, 16 k-points): 66 s on 16 vCPUs (AMD EPYC).", "Together these used 35 vCPU-minutes."]}}